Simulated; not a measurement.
{"formula": "Sr3Ag8Al3", "space_group": "C2/m", "property": "relaxed structure and formation energy", "method": {"name": "r²SCAN", "program": "dft", "known_error": "On alloys and other crystals with few anions or none in our tests, it missed measured formation enthalpies by 0.05 eV per atom and volumes by 1.5% on average. Its competing phases and elements may have used any of our builds. Put on one zero, their energies agreed within 0.13 meV per atom in nine of ten, but about one magnetic run in fifty ended in another state."}, "notes": ["The hull is built from a list of measured and predicted phases of these elements, in the same method. Most of those were relaxed by a learned potential and then loosely by DFT, which in a few left the potential's cell as it was.", "In our tests the cohesive energies of 22 transition metals missed by 0.4 eV per atom on average, and a compound carries its elements' errors in proportion.", "The states at the Fermi level are averaged over about 0.1 eV.", "A label such as Sr1 counts that element's sites, in the structure's order.", "The formation energy is relative to fcc Sr (ferromagnetic in r²SCAN, unlike the real metal; the moments lower that metal by about 8 meV per Sr atom), fcc Ag and fcc Al.", "Our list of phases has no other structure of this formula, so none was compared."], "structure": {"cell": {"a": 16.712, "b": 4.606, "c": 9.458, "beta": 121.08}, "sites": [["Sr", "2a", 0, 0, 0], ["Sr", "4i", 0.2975, 0, 0.3355], ["Ag", "4i", 0.1097, 0, 0.3834], ["Ag", "4i", 0.132, 0, 0.8314], ["Ag", "4i", 0.3548, 0, 0.7473], ["Ag", "4i", 0.4869, 0, 0.3089], ["Al", "2c", 0, 0, 0.5], ["Al", "4i", 0.3186, 0, 0.9943]], "relaxed_in": "r²SCAN", "before_relaxation": {"source": "a calculated one from the Alexandria database", "space_group": "C2/m", "cell": {"a": 16.809, "b": 4.742, "c": 9.479, "beta": 123.05}, "sites": [["Sr", "2a", 0, 0, 0], ["Sr", "4i", 0.2962, 0, 0.3167], ["Ag", "4i", 0.1212, 0, 0.4056], ["Ag", "4i", 0.1344, 0, 0.8429], ["Ag", "4i", 0.3462, 0, 0.7275], ["Ag", "4i", 0.4912, 0, 0.3136], ["Al", "2c", 0, 0, 0.5], ["Al", "4i", 0.3272, 0, 0.992]]}}, "values": {"formation_energy_eV_per_atom": -0.228, "energy_above_hull_meV_per_atom": 58, "cohesive_energy_eV_per_atom": 3.02, "band_gap_eV": 0.0, "states_at_fermi_level_per_eV_per_atom": 0.42, "unenhanced_sommerfeld_coefficient_mJ_per_K2_per_mol_of_atoms": 0.99, "density_g_per_cm3": 6.43, "volume_Å3_per_atom": 22.27, "magnetic_order": "none", "dimensions_of_bonding": 3, "is_polar": false, "nearest_neighbours_Å": {"Ag–Al": 2.58, "Sr–Ag": 3.11}, "neighbours": {"Sr1": "8 Ag (2 at 3.11, 4 at 3.30 and 2 at 3.32 Å) and 4 Al at 3.79 Å", "Sr2": "10 Ag at 3.21 to 3.50 Å and 3 Al (1 at 3.42 and 2 at 3.54 Å)", "Ag1": "1 Al at 2.58 Å, 4 Ag (2 at 2.82 and 2 at 2.92 Å) and 4 Sr (1 at 3.11, 2 at 3.24 and 1 at 3.39 Å)", "Ag2": "4 Al (1 at 2.67, 2 at 2.70 and 1 at 2.75 Å), 2 Ag at 2.88 Å and 3 Sr (1 at 3.32 and 2 at 3.33 Å)", "Ag3": "1 Al at 2.70 Å, 3 Ag (2 at 2.82 and 1 at 2.96 Å) and 5 Sr (2 at 3.21, 2 at 3.30 and 1 at 3.50 Å)", "Ag4": "3 Al (1 at 2.85 and 2 at 2.87 Å), 6 Ag (5 at 2.88 to 2.96 and 1 at 3.41 Å) and 2 Sr at 3.30 and 3.43 Å", "Al1": "8 Ag (2 at 2.58, 2 at 2.75 and 4 at 2.87 Å)", "Al2": "5 Ag (1 at 2.67, 3 at 2.70 and 1 at 2.85 Å), 2 Al at 3.29 Å and 5 Sr (1 at 3.42, 2 at 3.54 and 2 at 3.79 Å)"}, "lowest_mixture_of_other_formulas": [{"formula": "Sr2Ag6Al3", "space_group": "R-3c", "share_of_atoms": 0.786, "formation_energy_eV_per_atom": -0.286, "structure_is_by_analogy": true}, {"formula": "SrAg2", "space_group": "Imma", "share_of_atoms": 0.214, "formation_energy_eV_per_atom": -0.287, "structure_is_from": "the Materials Project"}], "energy_above_that_mixture_meV_per_atom": 58}, "notes_on_the_results": {"notes": ["DFT reaches this structure both by itself and after a learned potential has taken the relaxation's first steps. No distortion of lower symmetry was looked for, except any that an order of spins or orbitals brings, so the crystal may be unstable against one.", "No lower state came from starting with parallel spins."]}, "run_times": {"relaxation_and_ground_state": ["The learned potential PET-MAD, first guess at the structure, which DFT may not use (14 atoms): 13 s on 4 vCPUs (Intel Xeon).", "r²SCAN single point, 3 runs (14 atoms): from 22 s (120 k-points, light settings) to 25 s (36 k-points, spin-polarised) on 4 vCPUs (Intel Xeon), summing to 70 s.", "r²SCAN single point, 3 runs (14 atoms): from 9 s to 17 s (both of those: 120 k-points, spin-polarised, light settings) on 16 vCPUs, summing to 38 s.", "r²SCAN relaxation, 2 runs (14 atoms, 5 steps): 13 s (48 k-points) and 23 s (135 k-points) on 16 vCPUs (Intel Xeon).", "r²SCAN single point with band energies (14 atoms, 144 k-points, bands at 218 k-points): 16 s on 16 vCPUs (AMD EPYC).", "Together these used 30 vCPU-minutes."]}}